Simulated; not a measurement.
{"formula": "Li6TeO6", "space_group": "R-3", "property": "Seebeck coefficient against doping and temperature", "of": {"carriers": "holes"}, "method": {"name": "Boltzmann equation at a constant relaxation time, on HSE06's bands with spin–orbit coupling, as our own script fitted them to its levels and r²SCAN's", "program": "The DFT code and BoltzTraP2 26.3.1", "known_error": "In our only tests with gaps over 1 eV in r²SCAN, on three oxides and TiCoSb, whose gaps reach 2.2 eV, it fell short of all 14 measured coefficients, typically by a third."}, "notes": ["BoltzTraP2 interpolated the bands from 277 k-points that symmetry leaves distinct, and misses further points near the edges by about 1 meV.", "Each mass is that of one parabolic band with as many holes and the same conductivity or Seebeck coefficient.", "The values without an axis are for grains of all orientations side by side.", "While one sign of carrier conducts, the coefficient depends on how the relaxation time changes with energy, and not on its length. The second set of values has scattering in proportion to the density of states, which in doped crystals missed measurements by more, nearly always falling short, and sometimes had the wrong sign.", "Doping only moves the Fermi level in the static crystal's bands, which is crude at 10²¹ per cm³. Phonon drag and polarons are left out, and whether the crystal can be so doped or so heated isn't calculated.", "The remaining notes are on the crystal's structure and ground state.", "The gap in r²SCAN is typically 20 to 30% too narrow, by our tests."], "caution": "Some of these results are doubtful; see the notes after them.", "values": {"net_doping_per_cm3": [1e+18, 1e+19, 1e+20, 1e+21], "seebeck_coefficient_microvolt_per_K": {"300 K": [822, 623, 425, 225], "600 K": [854, 656, 457, 256], "900 K": [875, 677, 478, 278]}, "seebeck_coefficient_with_scattering_by_density_of_states_microvolt_per_K": {"300 K": [825, 627, 429, 235], "600 K": [865, 666, 468, 267], "900 K": [881, 683, 484, 284]}, "seebeck_coefficient_by_axis_microvolt_per_K": {"a": {"300 K": [824, 626, 427, 228], "600 K": [859, 661, 462, 262], "900 K": [882, 683, 485, 285]}, "c": {"300 K": [817, 619, 420, 220], "600 K": [844, 645, 447, 245], "900 K": [860, 662, 463, 262]}}, "conductivity_over_relaxation_time_1e18_per_ohm_m_s": {"300 K": [0.0057, 0.057, 0.56, 5.5], "600 K": [0.0046, 0.046, 0.46, 4.5], "900 K": [0.0039, 0.039, 0.39, 3.8]}, "conductivity_over_relaxation_time_by_axis_1e18_per_ohm_m_s": {"a": {"300 K": [0.0055, 0.055, 0.55, 5.4], "600 K": [0.0047, 0.047, 0.47, 4.6], "900 K": [0.004, 0.04, 0.4, 3.9]}, "c": {"300 K": [0.0059, 0.059, 0.59, 5.7], "600 K": [0.0046, 0.046, 0.46, 4.4], "900 K": [0.0036, 0.036, 0.36, 3.5]}}, "fermi_level_below_the_valence_band_top_eV": {"300 K": [-0.19, -0.13, -0.07, -0.01], "600 K": [-0.43, -0.31, -0.19, -0.06], "900 K": [-0.67, -0.49, -0.32, -0.13]}, "conductivity_mass_in_electron_masses": {"300 K": [5.0, 5.0, 5.0, 5.1], "600 K": [6.1, 6.1, 6.1, 6.2], "900 K": [7.3, 7.3, 7.3, 7.5]}, "seebeck_mass_in_electron_masses": {"300 K": [13, 13, 13, 12], "600 K": [8.2, 8.2, 8.1, 7.7], "900 K": [6.4, 6.4, 6.4, 6.1]}, "highest_power_factor_over_relaxation_time_1e10_W_per_m_K2_s": {"300 K": 28, "600 K": 30, "900 K": 29}, "doping_at_that_power_factor_per_cm3": {"300 K": 1e+21, "600 K": 1e+21, "900 K": 1e+21}, "seebeck_coefficient_at_that_power_factor_microvolt_per_K": {"300 K": 225, "600 K": 256, "900 K": 278}, "gap_of_these_bands_eV": 5.04}, "structure": {"cell": {"a": 7.889, "c": 6.96}, "sites": [["Li", "18f", 0.0272, 0.2685, 0.6731], ["Te", "3a", 0, 0, 0], ["O", "18f", 0.0642, 0.225, 0.1592]], "relaxed_in": "r²SCAN", "starting_structure": "a measured one from the Crystallography Open Database"}, "ground_state": {"method": "r²SCAN", "program": "dft", "energy_above_hull_meV_per_atom": 0, "magnetic_order": "none"}, "notes_on_the_results": {"notes": ["The bands are r²SCAN's, corrected by a fit to HSE06's own levels at 48 k-points. Near the edges the fit misses a point that is left out of it by about 2 meV, on average.", "The bands have a gap of 5.04 eV, against a gap of 3.90 eV in r²SCAN with spin–orbit coupling.", "Within 0.3 eV of their top, the valence bands have maxima at the zone-boundary point k = (0.5, 0.5, 0) (3 valleys) and at a point near k = (0.53, −0.17, 0.19) (6 valleys, 0.22 eV lower). Here k is in the reciprocal axes of the conventional cell. Valleys with a barrier of under 15 meV between them count as one.", "The highest power factor is sought among the dopings of 10¹⁷ to 10²¹ per cm³ that give the coefficient the carriers' own sign, and leave the Fermi level within 0.5 eV of the gap. At 300, 600 and 900 K it is still rising at one of those limits.", "The remaining notes are on the crystal's structure and ground state.", "Learned potentials relaxed some other structures of this formula and put them higher, and DFT didn't calculate them, so one may still be lower."]}, "run_times": {"this_property": ["r²SCAN+SOC single point with band energies, 7 runs (13 atoms, 100 k-points): from 6 s (bands at 12 k-points) to 16 s (bands at 109 k-points) on 16 vCPUs (AMD EPYC), summing to 66 s.", "Gaussian-process model of a hybrid's correction to the bands, 3 runs: 2 s each on 4 vCPUs (AMD EPYC), summing to 6 s.", "HSE06+SOC single point with band energies, 2 runs (13 atoms, 54 k-points, light settings): 57 s (bands at 20 k-points) and 57 s (bands at 16 k-points) on 16 vCPUs (AMD EPYC).", "BoltzTraP2, band interpolation and Boltzmann transport (13 atoms, 8 bands, 277 irreducible k-points): 7 s on 4 vCPUs (AMD EPYC).", "BoltzTraP2, band interpolation and search for valleys (13 atoms, 8 bands, 277 irreducible k-points): 4 s on 4 vCPUs (AMD EPYC).", "Together these used 49 vCPU-minutes."]}}